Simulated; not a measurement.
{"formula": "Ti4W", "space_group": "P2_1/m", "property": "relaxed structure and formation energy", "method": {"name": "r²SCAN", "program": "dft", "known_error": "On alloys and other crystals with few anions or none in our tests, it missed measured formation enthalpies by 0.05 eV per atom and volumes by 1.5% on average. Its competing phases and elements may have used any of our builds. Put on one zero, their energies agreed within 0.13 meV per atom in nine of ten, but about one magnetic run in fifty ended in another state."}, "notes": ["A learned potential took the relaxation's first steps, and DFT finished it. No distortion of lower symmetry was looked for, except any that an order of spins or orbitals brings, so the crystal may be unstable against one.", "The values with spin–orbit coupling rest on a further run, with no atom moved and the spins started along c. All the others leave it out.", "The hull is built from a list of measured and predicted phases of these elements, in the same method. Most of those were relaxed by a learned potential and then loosely by DFT, which in a few left the potential's cell as it was.", "In our tests the cohesive energies of 22 transition metals missed by 0.4 eV per atom on average, and a compound carries its elements' errors in proportion.", "The states at the Fermi level are averaged over about 0.1 eV.", "A label such as Ti1 counts that element's sites, in the structure's order.", "The formation energy is relative to ω-Ti (lower in r²SCAN than its usual form) and bcc W.", "Our list of phases has no other structure of this formula, so none was compared."], "caution": "Some of these results are doubtful; see the notes after them.", "structure": {"cell": {"a": 5.234, "b": 4.623, "c": 7.104, "beta": 100.97}, "sites": [["Ti", "2e", 0.0418, 0.25, 0.3518], ["Ti", "2e", 0.2837, 0.25, 0.7356], ["Ti", "2e", 0.4583, 0.25, 0.1443], ["Ti", "2e", 0.8608, 0.25, 0.9261], ["W", "2e", 0.6492, 0.25, 0.541]], "relaxed_in": "r²SCAN", "before_relaxation": {"source": "a calculated one from the Alexandria database", "space_group": "P2_1/m", "cell": {"a": 5.218, "b": 4.617, "c": 7.132, "beta": 101.6}, "sites": [["Ti", "2e", 0.034, 0.25, 0.3462], ["Ti", "2e", 0.291, 0.25, 0.7332], ["Ti", "2e", 0.4509, 0.25, 0.1367], ["Ti", "2e", 0.8626, 0.25, 0.9229], ["W", "2e", 0.6519, 0.25, 0.5389]]}}, "values": {"formation_energy_eV_per_atom": 0.059, "energy_above_hull_meV_per_atom": 81, "cohesive_energy_eV_per_atom": 5.28, "band_gap_eV": 0.0, "states_at_fermi_level_per_eV_per_atom": 1.23, "unenhanced_sommerfeld_coefficient_mJ_per_K2_per_mol_of_atoms": 2.9, "density_g_per_cm3": 7.39, "volume_Å3_per_atom": 16.87, "magnetic_order": "antiferromagnetic", "kind_of_order_is_decided_in_this_method": false, "net_moment_μB_per_formula_unit": 0.0, "formation_energy_with_spin_orbit_eV_per_atom": 0.065, "band_gap_with_spin_orbit_eV": 0.0, "states_at_fermi_level_with_spin_orbit_per_eV_per_atom": 1.24, "dimensions_of_bonding": 3, "is_polar": false, "nearest_neighbours_Å": {"Ti–W": 2.56, "Ti–Ti": 2.73}, "neighbours": {"Ti1": "4 W (1 at 2.66, 2 at 2.84 and 1 at 3.21 Å) and 10 Ti at 2.78 to 3.21 Å", "Ti2": "4 W (1 at 2.56, 2 at 3.10 and 1 at 3.35 Å) and 8 Ti at 2.73 to 3.07 Å", "Ti3": "11 Ti at 2.73 to 3.22 Å and 3 W (1 at 2.80 and 2 at 3.34 Å)", "Ti4": "1 W at 2.75 Å and 11 Ti at 2.81 to 3.22 Å", "W": "12 Ti at 2.56 to 3.35 Å and 2 W at 2.79 Å"}, "lowest_mixture_of_other_formulas": [{"formula": "Ti", "share_of_atoms": 0.75}, {"formula": "TiW4", "space_group": "R-3m", "share_of_atoms": 0.25, "formation_energy_eV_per_atom": -0.085, "structure_is_from": "our own calculations"}], "energy_above_that_mixture_meV_per_atom": 81}, "notes_on_the_results": {"notes": ["The magnetic order is undecided, since the lowest states are too close to rank with confidence. Only some starts reach its moments, and DFT often gives such a metal moments that the real one lacks, so this one's may not be real."]}, "run_times": {"relaxation_and_ground_state": ["The learned potential PET-MAD, first guess at the structure, which DFT may not use (10 atoms): 16 s on 4 vCPUs (AMD EPYC).", "r²SCAN single point, 28 runs: from 7 s (10 atoms, 200 k-points, light settings) to 2.8 min (10 atoms, 540 k-points, spin-polarised) on 4 vCPUs, summing to 27 min.", "r²SCAN single point, 13 runs: from 7 s (10 atoms, 200 k-points, spin-polarised, light settings) to 40 s (20 atoms, 96 k-points, spin-polarised, light settings) on 16 vCPUs, summing to 4.5 min.", "r²SCAN single point (20 atoms, 100 k-points, spin-polarised, light settings): 3 s on one H100 GPU.", "r²SCAN relaxation, 4 runs (spin-polarised): from 41 s (20 atoms, 120 k-points, 9 steps) to 59 s (10 atoms, 224 k-points, 10 steps) on 16 vCPUs (AMD EPYC), summing to 3.4 min.", "r²SCAN relaxation (10 atoms, 224 k-points, spin-polarised, 10 steps): 8 s on one H100 GPU.", "r²SCAN single point, 3 runs (10 atoms, 200 k-points, spin-polarised, light settings): 22 to 86 s each on 16 vCPUs (AMD EPYC), summing to 3.0 min.", "r²SCAN single point (10 atoms, 60 k-points, spin-polarised): 2.7 min on 4 vCPUs (AMD EPYC 9R45).", "r²SCAN single point with band energies (20 atoms, 270 k-points, bands at 208 k-points, spin-polarised): 3.4 min on 16 vCPUs (AMD EPYC).", "r²SCAN single point with density of states (20 atoms, 70 k-points, 560-point k-mesh for the density of states, spin-polarised): 4 s on one H100 GPU.", "r²SCAN+SOC single point with density of states (20 atoms, 70 k-points, 560-point k-mesh for the density of states): 2.7 min on 16 vCPUs (AMD EPYC).", "Together these used 6.5 vCPU-hours and 15 s of an H100."]}}